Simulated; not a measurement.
{"formula": "K2CaSnS4", "space_group": "I-42m", "property": "spin–orbit splittings at the band edges", "method": {"name": "r²SCAN with spin–orbit coupling", "program": "dft", "known_error": "In our tests on 11 semiconductors with no atom heavier than tellurium, r²SCAN's split-off energies were typically 5% under the measured ones (in Carrier and Wei, arXiv:cond-mat/0403409), while its gaps are usually too narrow, and its spin splittings have had only one test against measurement (Sakano et al., arXiv:1205.3005)."}, "notes": ["The bands, and so the gap, were made self-consistent with spin–orbit coupling, with no atom moved.", "Coordinates of k are in the reciprocal axes of the conventional cell.", "The remaining notes are on the crystal's structure and ground state.", "The gap in r²SCAN+rVV10 is typically 20 to 30% too narrow, by our tests."], "structure": {"cell": {"a": 7.658, "c": 6.98}, "sites": [["K", "4c", 0, 0.5, 0], ["Ca", "2a", 0, 0, 0], ["Sn", "2b", 0, 0, 0.5], ["S", "8i", 0.1759, 0.1759, 0.2869]], "relaxed_in": "r²SCAN+rVV10", "starting_structure": "a guess, made by putting other elements into a structure that a learned potential had relaxed, and scaling its cell"}, "values": {"r²SCAN_gap_without_the_coupling_eV": 2.99, "r²SCAN_gap_with_the_coupling_eV": 2.99, "valence_top_at": "zone-boundary point k = (1, 0, 0)", "conduction_bottom_at": "Γ", "valence_spin_splitting_meV": 0, "valence_spin_splitting_coefficient_α_eV_Å": 0.05, "conduction_spin_splitting_meV": 0, "conduction_spin_splitting_coefficient_α_eV_Å": "under 0.05"}, "ground_state": {"method": "r²SCAN+rVV10", "program": "dft", "energy_above_hull_meV_per_atom": 40, "magnetic_order": "none"}, "notes_on_the_results": {"notes": ["Without the coupling, the valence edge at the zone-boundary point k = (1, 0, 0) has three levels within 102 meV. With it, the second pair of levels there lies 90 meV lower than the first, and the third 122 meV lower. The closest fit to one threefold level has a split-off energy of 43 meV. That doesn't count as a value, since unrelated levels can fit so small an energy by chance.", "Without the coupling, the conduction edge isn't a threefold level that lies clear of the other bands, so it gets no split-off energy.", "Spins at the valence edge: the band's two branches lie within 1 meV of each other. Near the zone-boundary point k = (1, 0, 0) they part by 2αk, with a linear coefficient α of 0.05 eV Å across [0 0 1] and next to nothing along it. The spins turn the opposite way to k as k goes round the point, in Dresselhaus's pattern. Their component along any one axis makes up at most 50% of their squared length, with each direction of k weighted by its splitting squared. Rashba's pattern makes up 0% of the spins' squared length, with the same weights.", "Spins at the conduction edge: the band's two branches lie within 1 meV of each other. Near Γ they have no splitting that is linear in k, or one with a coefficient under 0.05 eV Å."]}, "run_times": {"this_property": ["r²SCAN single point, 2 runs (8 atoms): 7 s (45 k-points) and 13 s (192 k-points) on 4 vCPUs (Intel Xeon).", "r²SCAN single point with band energies, 2 runs (8 atoms, 45 k-points): 8 s (bands at 6 k-points) and 15 s (bands at 36 k-points) on 4 vCPUs (Intel Xeon).", "r²SCAN+SOC single point with band energies (8 atoms, 45 k-points, with a search for the band edges over many further k-points): 24 s on 16 vCPUs (Intel Xeon).", "Together these used 9.3 vCPU-minutes."]}}